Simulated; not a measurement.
{"formula": "AgAlSiSe4", "space_group": "I-4", "property": "Seebeck coefficient against doping and temperature", "of": {"carriers": "holes"}, "method": {"name": "Boltzmann equation at a constant relaxation time, on HSE06's bands with spin–orbit coupling, as our own script fitted them to its levels and r²SCAN's", "program": "The DFT code and BoltzTraP2 26.3.1", "known_error": "In our only tests with gaps over 1 eV in r²SCAN, on three oxides and TiCoSb, whose gaps reach 2.2 eV, it fell short of all 14 measured coefficients, typically by a third."}, "notes": ["BoltzTraP2 interpolated the bands from 270 k-points that symmetry leaves distinct, and misses further points near the edges by about 1 meV.", "Each mass is that of one parabolic band with as many holes and the same conductivity or Seebeck coefficient.", "The values without an axis are for grains of all orientations side by side.", "While one sign of carrier conducts, the coefficient depends on how the relaxation time changes with energy, and not on its length. The second set of values has scattering in proportion to the density of states, which in doped crystals missed measurements by more, nearly always falling short, and sometimes had the wrong sign.", "The highest power factor is sought among the dopings of 10¹⁷ to 10²¹ per cm³ that give the coefficient the carriers' own sign, and leave the Fermi level within 0.5 eV of the gap.", "Doping only moves the Fermi level in the static crystal's bands, which is crude at 10²¹ per cm³. Phonon drag and polarons are left out, and whether the crystal can be so doped or so heated isn't calculated.", "The remaining notes are on the crystal's structure and ground state.", "r²SCAN+rVV10 puts Cu's and Ag's filled d levels too high, so such a compound's gap is typically 0.6 to 1.1 eV too narrow, and can close."], "structure": {"cell": {"a": 5.766, "c": 10.184}, "sites": [["Ag", "2a", 0, 0, 0], ["Al", "2c", 0, 0.5, 0.25], ["Si", "2b", 0, 0, 0.5], ["Se", "8g", 0.2166, 0.2304, 0.6354]], "relaxed_in": "r²SCAN+rVV10", "starting_structure": "a guess, made by putting other elements into a structure that a learned potential had relaxed, and scaling its cell"}, "values": {"net_doping_per_cm3": [1e+18, 1e+19, 1e+20, 1e+21], "seebeck_coefficient_microvolt_per_K": {"300 K": [620, 424, 237, 91], "600 K": [723, 525, 329, 147], "900 K": [768, 569, 372, 179]}, "seebeck_coefficient_with_scattering_by_density_of_states_microvolt_per_K": {"300 K": [525, 330, 154, 39], "600 K": [643, 445, 252, 88], "900 K": [706, 508, 312, 131]}, "seebeck_coefficient_by_axis_microvolt_per_K": {"a": {"300 K": [622, 426, 238, 89], "600 K": [721, 523, 326, 143], "900 K": [765, 567, 369, 176]}, "c": {"300 K": [613, 416, 231, 100], "600 K": [730, 532, 336, 159], "900 K": [777, 578, 381, 188]}}, "conductivity_over_relaxation_time_1e18_per_ohm_m_s": {"300 K": [0.026, 0.26, 2.5, 21], "600 K": [0.021, 0.21, 2.0, 18], "900 K": [0.017, 0.17, 1.6, 15]}, "conductivity_over_relaxation_time_by_axis_1e18_per_ohm_m_s": {"a": {"300 K": [0.031, 0.31, 3.0, 25], "600 K": [0.025, 0.24, 2.4, 21], "900 K": [0.019, 0.19, 1.9, 17]}, "c": {"300 K": [0.017, 0.17, 1.6, 13], "600 K": [0.013, 0.13, 1.3, 12], "900 K": [0.011, 0.11, 1.1, 10]}}, "fermi_level_below_the_valence_band_top_eV": {"300 K": [-0.11, -0.05, 0.01, 0.12], "600 K": [-0.3, -0.18, -0.06, 0.09], "900 K": [-0.51, -0.34, -0.15, 0.05]}, "conductivity_mass_in_electron_masses": {"300 K": [1.1, 1.1, 1.1, 1.3], "600 K": [1.4, 1.4, 1.4, 1.6], "900 K": [1.7, 1.7, 1.7, 1.9]}, "seebeck_mass_in_electron_masses": {"300 K": [2.7, 2.7, 2.8, 3.2], "600 K": [3.0, 3.0, 3.0, 3.0], "900 K": [2.8, 2.8, 2.8, 2.7]}, "highest_power_factor_over_relaxation_time_1e10_W_per_m_K2_s": {"300 K": 19, "600 K": 39, "900 K": 47}, "doping_at_that_power_factor_per_cm3": {"300 K": 5e+20, "600 K": 7e+20, "900 K": 1e+21}, "seebeck_coefficient_at_that_power_factor_microvolt_per_K": {"300 K": 128, "600 K": 169, "900 K": 182}, "gap_of_these_bands_eV": 2.93}, "ground_state": {"method": "r²SCAN+rVV10", "program": "dft", "energy_above_hull_meV_per_atom": 0, "magnetic_order": "none"}, "notes_on_the_results": {"notes": ["The bands are r²SCAN's, corrected by a fit to HSE06's own levels at 43 k-points. Near the edges the fit misses a point that is left out of it by about 2 meV, on average.", "The bands have a gap of 2.93 eV, against a gap of 2.39 eV in r²SCAN with spin–orbit coupling.", "Within 0.3 eV of their top, the valence bands have maxima at a point near k = (0.03, 0.64, 0) (4 valleys, in one spin–orbit branch), at a point near k = (0.04, 0.64, 0.01) (4 valleys, in one spin–orbit branch, 0.02 eV lower), at Γ (one valley, 0.24 eV lower) and at Γ (one valley, 0.26 eV lower). Here k is in the reciprocal axes of the conventional cell. Valleys with a barrier of under 15 meV between them count as one. Where the coupling parts the spins, a valley that is named for a point may lie beside it."]}, "run_times": {"this_property": ["r²SCAN single point, 2 runs (7 atoms): 13 s (245 k-points) and 14 s (4×4×4 k-mesh) on 4 vCPUs (AMD EPYC).", "r²SCAN single point with band energies, 2 runs (7 atoms, 4×4×4 k-mesh): 12 s (bands at 19 k-points) and 20 s (bands at 63 k-points) on 4 vCPUs (AMD EPYC).", "r²SCAN+SOC single point with band energies, 5 runs (7 atoms, 4×4×4 k-mesh): from 12 s (bands at 22 k-points) to 26 s (bands at 113 k-points) on 16 vCPUs (AMD EPYC), summing to 88 s.", "r²SCAN+SOC single point with band energies, 2 runs (7 atoms, 4×4×4 k-mesh): 19 s (bands at 6 k-points) and 19 s (bands at 4 k-points) on 4 vCPUs (AMD EPYC).", "Gaussian-process model of a hybrid's correction to the bands, 3 runs: 2 to 3 s each on 4 vCPUs (AMD EPYC), summing to 7 s.", "HSE06+SOC single point with band energies, 2 runs (7 atoms, 3×3×3 k-mesh, light settings): 63 s (bands at 16 k-points) and 90 s (bands at 21 k-points) on 16 vCPUs (AMD EPYC).", "BoltzTraP2, band interpolation and Boltzmann transport (7 atoms, 14 bands, 270 irreducible k-points): 8 s on 4 vCPUs (AMD EPYC).", "BoltzTraP2, band interpolation and search for valleys (7 atoms, 14 bands, 270 irreducible k-points): 4 s on 4 vCPUs (AMD EPYC).", "Together these used 72 vCPU-minutes."]}}